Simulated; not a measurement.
{"formula": "Li4CaB10O16(OH)4", "space_group": "Pnc2", "property": "relaxed structure and formation energy", "method": {"name": "r²SCAN", "program": "dft", "known_error": "On oxides and halides in our tests, it missed measured formation enthalpies by 0.07 eV per atom and volumes by 1% on average. Its competing phases and elements may have used any of our builds. Put on one zero, their energies agreed within 0.13 meV per atom in nine of ten, but about one magnetic run in fifty ended in another state."}, "notes": ["A learned potential took the relaxation's first steps, and DFT finished it. No distortion of lower symmetry was looked for, except any that an order of spins or orbitals brings, so the crystal may be unstable against one.", "The hull is built from a list of measured and predicted phases of these elements, in the same method. Most of those were relaxed by a learned potential and then loosely by DFT, which in a few left the potential's cell as it was.", "A label such as Li1 counts that element's sites, in the structure's order.", "Our list of phases has no other structure of this formula, so none was compared.", "The gap in r²SCAN is typically 20 to 30% too narrow, by our tests."], "structure": {"cell": {"a": 8.284, "b": 8.793, "c": 9.335}, "sites": [["Li", "4c", 0.1767, 0.057, 0], ["Li", "4c", 0.3246, 0.5464, 0.1907], ["Ca", "2a", 0, 0, 0.372], ["H", "4c", 0.3194, 0.1211, 0.3649], ["H", "4c", 0.3147, 0.6475, 0.7686], ["B", "2a", 0, 0, 0.7206], ["B", "2b", 0.5, 0, 0.9676], ["B", "4c", 0.0714, 0.7484, 0.608], ["B", "4c", 0.1821, 0.225, 0.752], ["B", "4c", 0.3165, 0.7231, 0.4516], ["B", "4c", 0.4304, 0.2399, 0.0945], ["O", "4c", 0.0665, 0.1811, 0.1611], ["O", "4c", 0.0976, 0.5976, 0.1191], ["O", "4c", 0.1016, 0.0932, 0.8077], ["O", "4c", 0.1779, 0.6606, 0.5354], ["O", "4c", 0.2193, 0.1753, 0.3747], ["O", "4c", 0.2441, 0.6685, 0.8481], ["O", "4c", 0.3257, 0.1752, 0.6744], ["O", "4c", 0.3944, 0.0925, 0.0641], ["O", "4c", 0.399, 0.5996, 0.3815], ["O", "4c", 0.4277, 0.6935, 0.051]], "relaxed_in": "r²SCAN", "before_relaxation": {"source": "a calculated one from the Materials Project", "space_group": "Pnc2", "cell": {"a": 8.397, "b": 8.878, "c": 9.546}, "sites": [["Li", "4c", 0.1771, 0.0576, 0], ["Li", "4c", 0.324, 0.5483, 0.1985], ["Ca", "2a", 0, 0, 0.3772], ["H", "4c", 0.3177, 0.125, 0.3668], ["H", "4c", 0.3231, 0.6387, 0.7844], ["B", "2a", 0, 0, 0.7211], ["B", "2b", 0.5, 0, 0.9746], ["B", "4c", 0.0714, 0.7489, 0.6103], ["B", "4c", 0.1805, 0.2248, 0.7518], ["B", "4c", 0.3171, 0.7233, 0.459], ["B", "4c", 0.4306, 0.239, 0.0997], ["O", "4c", 0.0659, 0.1818, 0.1623], ["O", "4c", 0.097, 0.5973, 0.1215], ["O", "4c", 0.1021, 0.0922, 0.8068], ["O", "4c", 0.1774, 0.6616, 0.5388], ["O", "4c", 0.2153, 0.1751, 0.373], ["O", "4c", 0.2477, 0.667, 0.857], ["O", "4c", 0.3248, 0.1761, 0.6766], ["O", "4c", 0.3947, 0.0922, 0.0692], ["O", "4c", 0.399, 0.5994, 0.3899], ["O", "4c", 0.4277, 0.6947, 0.0584]]}}, "values": {"formation_energy_eV_per_atom": -2.423, "energy_above_hull_meV_per_atom": 2, "cohesive_energy_eV_per_atom": 5.92, "band_gap_eV": 5.62, "gap_is_direct": true, "least_direct_gap_eV": 5.62, "density_g_per_cm3": 2.44, "volume_Å3_per_atom": 8.72, "magnetic_order": "none", "dimensions_of_bonding": 3, "is_polar": true, "nearest_neighbours_Å": {"H–O": 0.96, "B–O": 1.35, "Li–O": 1.93, "Ca–O": 2.38}, "neighbours": {"Li1": "6 O (4 at 1.93 to 2.07 and 2 at 2.55 to 2.65 Å) [2 more O at 3.09 to 3.12 Å]", "Li2": "5 O (4 at 1.94 to 2.05 and 1 at 2.47 Å)", "Ca": "8 O (2 at 2.38, 2 at 2.52 and 4 at 2.59 Å)", "H1": "1 O at 0.96 Å, facing 1 O at 2.79 Å (O–H···O 118°, beyond van der Waals contact)", "H2": "1 O at 0.96 Å, facing 1 O at 2.46 Å (O–H···O 113°)", "B1, B2, B4 and B5": "4 O at 1.43 to 1.52 Å", "B3 and B6": "3 O at 1.35 to 1.38 Å", "O1 and O2": "2 B at 1.37 to 1.52 Å (119 to 121° apart), 1 Li at 2.05 to 2.07 Å and 1 Ca at 2.59 Å", "O3 and O9": "2 B at 1.43 to 1.45 Å (118 to 122° apart) and 2 Li (1 at 1.93 to 1.94 and 1 at 2.47 to 2.55 Å)", "O4, O7, O8 and O10": "2 B at 1.35 to 1.50 Å (120 to 129° apart) and 1 Li at 1.93 to 2.03 Å", "O5": "1 H at 0.96 Å, 1 B at 1.48 Å, 1 Ca at 2.38 Å and 1 Li at 2.65 Å", "O6": "1 H at 0.96 Å, 1 B at 1.48 Å and 1 Ca at 2.52 Å"}, "shortest_distances_of_other_pairs_Å": {"Li–B": 2.72, "Li–Li": 3.02, "Li–Ca": 3.8}, "lowest_mixture_of_other_formulas": [{"formula": "Li3B5O8(OH)2", "space_group": "P4_32_12", "share_of_atoms": 0.684, "formation_energy_eV_per_atom": -2.366, "structure_is_from": "the Materials Project"}, {"formula": "CaB3O5(OH)", "space_group": "Pna2_1", "share_of_atoms": 0.141, "formation_energy_eV_per_atom": -2.617, "structure_is_from": "the Materials Project"}, {"formula": "Ca2B8O13(OH)2", "space_group": "P-1", "share_of_atoms": 0.115, "formation_energy_eV_per_atom": -2.617, "structure_is_from": "the Materials Project"}, {"formula": "CaB3O4(OH)3", "space_group": "P2_1/c", "share_of_atoms": 0.06, "formation_energy_eV_per_atom": -2.289, "structure_is_from": "the Materials Project"}], "energy_above_that_mixture_meV_per_atom": 2}, "notes_on_the_results": {"notes": ["Through its 6 O, Li1 shares edges with 1 Li and 3 B, and corners with 2 Ca and 5 B. Through its 5 O, Li2 shares edges with 1 Li and 2 B, and corners with 1 Ca and 6 B. Through its 8 O, Ca shares edges with 3 B, and corners with 6 Li and 6 B. Through its 3 to 4 O, each B shares edges with 0 to 2 Li and 0 to 1 Ca, and corners with 1 to 3 Li, 0 to 2 Ca and 3 to 4 B (B–O–B 118 to 129°).", "The formation energy is relative to bcc Li, fcc Ca, H₂ molecules, α-rhombohedral B and O₂ molecules.", "The relaxed crystal is itself among the listed phases, one from the Materials Project, and the Materials Project or the COD lists a sample in its space group.", "No moments survive from a start with parallel spins.", "The band gap is direct, at Γ."]}, "run_times": {"relaxation_and_ground_state": ["The learned potential PET-MAD, first guess at the structure, which DFT may not use (78 atoms): 32 s on 4 vCPUs (AMD EPYC).", "r²SCAN single point, 2 runs (78 atoms): 25 s (54 k-points) and 29 s (3×3×3 k-mesh, spin-polarised) on 16 vCPUs (AMD EPYC).", "r²SCAN relaxation (78 atoms, 3×3×3 k-mesh, 7 steps): 36 s on 16 vCPUs (AMD EPYC).", "r²SCAN single point with band energies, 2 runs (78 atoms, 3×3×3 k-mesh): 17 s (bands at 4 k-points) and 46 s (bands at 42 k-points) on 16 vCPUs (AMD EPYC).", "Together these used 43 vCPU-minutes."]}}